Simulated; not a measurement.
{"formula": "Ti3Mn8Al", "space_group": "P3m1", "property": "magnetic moments under pressure", "method": {"name": "r²SCAN, from cells of slightly less and more volume with the shape and atoms relaxed, at 0 K", "program": "dft", "known_error": "In our tests of r²SCAN on three strongly magnetic metals, the net moment's fall with pressure was within 12% of the measured one in two of them, but three times too small in YFe₂, and in 29 crystals whose d ln m/d ln V was 1 or more, another meta-GGA found no magnetic order in half, and typically differed by a factor of two in the rest."}, "notes": ["r²SCAN can give V, Cr or Mn moments that are too large, or that the real metal lacks, and may then make it far too soft. In one test, on ten metals in which a third or more of the atoms were of those elements and had at least 1 μB, three bulk moduli were 24 to 43% below the measured ones, and the rest within 18%.", "The remaining notes are on the crystal's structure and ground state.", "r²SCAN can give a metal moments that are too large, or that the real one lacks, and can choose the wrong order."], "caution": "The crystal's structure or ground state is in some doubt; see the notes after the results.", "values": {"log_moment_slope_with_log_volume": 2.08, "hydrostatic_bulk_modulus_GPa": 73.6}, "structure": {"cell": {"a": 4.962, "c": 7.867}, "sites": [["Ti", "1a", 0, 0, 0], ["Ti", "1a", 0, 0, 0.3571], ["Ti", "1b", "1/3", "2/3", 0.5032], ["Mn", "1c", "2/3", "1/3", 0.4289], ["Mn", "1c", "2/3", "1/3", 0.9298], ["Mn", "3d", 0.4942, 0.5058, 0.1817], ["Mn", "3d", 0.8393, 0.1607, 0.68], ["Al", "1b", "1/3", "2/3", 0.867]], "relaxed_in": "r²SCAN", "starting_structure": "a calculated one, made by putting other elements into a structure from the Materials Project or the Crystallography Open Database and relaxing it with the learned potential PET-OMat"}, "ground_state": {"method": "r²SCAN", "program": "dft", "energy_above_hull_meV_per_atom": 35, "magnetic_order": "antiferromagnetic"}, "notes_on_the_results": {"notes": ["With 2% less and more volume (steps of 0.02 in ln V), and the shape and atoms relaxed, in the same magnetic order, the pressure changes by +1.54 and −1.40 GPa, which is a bulk modulus of 73.6 GPa. Each 1% of volume changes a by 0.36% and c by 0.28%.", "The integral of the spin density's size, which is 2.18 μB per atom, changes by −4.25% when squeezed and by +4.06% when stretched, so d ln m/d ln V is 2.08.", "The remaining notes are on the crystal's structure and ground state.", "In its magnetic order, a distortion strains the crystal by up to 1.6% and shifts atoms by up to 0.10 Å, which is averaged out in the structure that is given."]}, "run_times": {"this_property": ["r²SCAN relaxation in a fixed cell, 7 runs (24 atoms, 280 k-points, spin-polarised): from 3.2 min (3 steps) to 8.9 min (7 steps) on 16 vCPUs, summing to 43 min."]}}